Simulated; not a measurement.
{"material": "amorphous Ge₁O₁.₄₅N₀.₃₆ on GaN", "family": "amorphous insulators on GaN and silicon carbide", "design": {"channel": "GaN", "host": "Ge", "guest": null, "share": 0.5, "nitrogen": 0.2}, "what": "one cell of amorphous Ge₁O₁.₄₅N₀.₃₆", "formula": "Ge42N16O60", "method": "Quenched from the melt with the learned potential PET-MAD, which also gave the vibrations, and relaxed with its cell in r²SCAN (our DFT code). The gap with vibrations is from one snapshot, so its difference from the gap at rest is noisy. A gap is at Γ. It passes over one filled level for every 20 anions, and up to as many empty ones that are spread over fewer than ten atoms. The optical permittivity is from r²SCAN in VASP.", "check_against_measurements": {"summary": "Barriers for holes were compared with 18 photoemission values from three groups, mostly of simple oxides on GaN. A change of insulator within one group's values was 0.63 eV off, against 1.03 eV for predicting no change, but among the metal oxides alone it was hardly better than predicting no change. Barriers for electrons failed the same check (1.6 eV off, no better than no change), and oxynitrides, the interface's own dipole and the other properties are unchecked.", "properties": {"barrier for holes": {"bar": "missed, with an error in a change of 0.63 eV, where 0.5 was allowed and predicting no change gives 1.03", "least_change_taken_as_resolved": "0.65 eV"}}, "failed": {"barrier for electrons": "an error in a change of 1.63 eV, against a bar of 0.50 and 1.60 for predicting no change"}}, "known_limit": "Against 12 measured cases on GaN and SiC, ten of this method's conduction edges were within about 0.8 eV, as often high as low. MgO's was about 3 eV too low, and that of an oxide of Al and Ti 1.5 eV too high. So a change in the barrier for electrons between insulators was no better than predicting none.", "caveats": ["By our own rule, a cell is partly crystallised if its cations' strongest Bragg peak is over half a perfect crystal's. Glassy ones have 0.15 to 0.4 of it, and some lie between.", "The hybrid's gaps of these glasses can miss those of real films by about 2 eV either way. Silica's is 9.9 eV against a measured 8.9 (Afanas'ev and Stesmans, 2000), and MgO's barriers on GaN are 2.3 eV for holes and 0.1 for electrons, against a measured 1.2 and 2.8 (Supardan and colleagues, 2019)."], "quench_ps": 15.3, "partly_crystallised": false, "density_g_cm3": 3.893, "optical_permittivity_zz": 3.092, "gap_ev": {"r2scan": 2.546, "hse06": 3.551, "dielectric_dependent_pbe0": 4.971, "dielectric_dependent_pbe0_with_vibrations": 4.896}, "cations": {"Ge": {"anions_around": 4.048, "median_bond_angstrom": 1.771}}, "largest_force_left_ev_angstrom": 0.013, "structure_from_learned_potential": {"lattice_angstrom": [[12.188, 0.0, 0.0], [0.0, 12.188, 0.0], [0.0, 0.0, 12.188]], "sites_fractional": [["O", 0.1644, 0.4547, 0.5762], ["Ge", 0.9128, 0.7186, 0.1794], ["O", 0.0012, 0.5995, 0.5006], ["O", 0.7746, 0.8162, 0.8059], ["O", 0.6477, 0.3565, 0.1852], ["N", 0.6118, 0.5899, 0.3048], ["Ge", 0.2145, 0.5653, 0.0456], ["Ge", 0.6591, 0.7293, 0.2767], ["Ge", 0.6934, 0.5187, 0.4066], ["O", 0.3505, 0.6622, 0.7293], ["O", 0.1552, 0.4835, 0.3482], ["Ge", 0.454, 0.4995, 0.9808], ["Ge", 0.7354, 0.1613, 0.6957], ["O", 0.0657, 0.98, 0.0181], ["Ge", 0.4698, 0.7675, 0.4115], ["Ge", 0.2487, 0.4906, 0.2396], ["Ge", 0.6285, 0.3359, 0.0436], ["Ge", 0.3212, 0.0516, 0.1043], ["Ge", 0.6155, 0.1615, 0.3551], ["O", 0.1266, 0.8292, 0.8403], ["N", 0.3906, 0.4672, 0.2854], ["O", 0.8034, 0.7335, 0.2832], ["Ge", 0.0552, 0.1408, 0.4164], ["O", 0.6251, 0.0906, 0.2296], ["Ge", 0.466, 0.7087, 0.661], ["O", 0.0666, 0.2137, 0.0637], ["O", 0.5201, 0.5273, 0.8555], ["Ge", 0.1382, 0.5459, 0.473], ["Ge", 0.737, 0.9925, 0.4896], ["O", 0.7249, 0.4891, 0.7393], ["N", 0.9843, 0.2312, 0.5005], ["O", 0.016, 0.0, 0.3926], ["Ge", 0.935, 0.1173, 0.8339], ["O", 0.972, 0.6221, 0.2715], ["Ge", 0.8443, 0.247, 0.4802], ["Ge", 0.2479, 0.1064, 0.5964], ["O", 0.461, 0.6747, 0.5204], ["O", 0.0757, 0.1456, 0.8482], ["N", 0.5065, 0.5895, 0.0892], ["O", 0.7814, 0.6181, 0.4669], ["Ge", 0.9229, 0.9558, 0.2967], ["Ge", 0.3618, 0.9557, 0.714], ["N", 0.3942, 0.0636, 0.6103], ["O", 0.0417, 0.816, 0.6377], ["O", 0.4013, 0.8881, 0.4429], ["N", 0.8445, 0.2235, 0.7801], ["N", 0.7216, 0.4025, 0.9521], ["O", 0.1868, 0.6857, 0.4876], ["O", 0.6355, 0.1937, 0.0172], ["Ge", 0.477, 0.5801, 0.2378], ["O", 0.1138, 0.6569, 0.0024], ["O", 0.4172, 0.099, 0.3749], ["O", 0.8754, 0.0892, 0.963], ["O", 0.3723, 0.362, 0.5079], ["O", 0.2582, 0.1079, 0.9888], ["O", 0.8112, 0.3609, 0.5636], ["N", 0.9467, 0.9902, 0.7486], ["O", 0.9562, 0.7868, 0.4278], ["Ge", 0.2846, 0.5529, 0.7939], ["Ge", 0.4594, 0.9114, 0.9654], ["O", 0.5742, 0.98, 0.0188], ["O", 0.1457, 0.5946, 0.784], ["Ge", 0.7744, 0.3269, 0.2519], ["N", 0.6997, 0.6604, 0.9338], ["O", 0.2994, 0.2708, 0.3033], ["Ge", 0.0833, 0.9186, 0.7341], ["O", 0.4982, 0.7765, 0.9448], ["O", 0.3213, 0.4298, 0.7301], ["N", 0.1971, 0.112, 0.4563], ["O", 0.5373, 0.2841, 0.3713], ["O", 0.3596, 0.9179, 0.0695], ["O", 0.8436, 0.8689, 0.0118], ["O", 0.6366, 0.776, 0.143], ["O", 0.9395, 0.6891, 0.8487], ["O", 0.7085, 0.0309, 0.7484], ["Ge", 0.5896, 0.6996, 0.0293], ["Ge", 0.2823, 0.1313, 0.3361], ["Ge", 0.9238, 0.9806, 0.0448], ["Ge", 0.0583, 0.7456, 0.5199], ["N", 0.7537, 0.2233, 0.3629], ["O", 0.4036, 0.9757, 0.8494], ["Ge", 0.9784, 0.2103, 0.175], ["Ge", 0.0801, 0.6941, 0.8665], ["O", 0.8798, 0.667, 0.0559], ["Ge", 0.8977, 0.6548, 0.3929], ["O", 0.7866, 0.1235, 0.5608], ["Ge", 0.7443, 0.3263, 0.836], ["O", 0.7773, 0.8942, 0.5845], ["N", 0.8754, 0.3039, 0.1535], ["O", 0.243, 0.0504, 0.2241], ["Ge", 0.4588, 0.0142, 0.4842], ["Ge", 0.8092, 0.9247, 0.7252], ["O", 0.5964, 0.6711, 0.704], ["Ge", 0.5682, 0.0992, 0.0987], ["O", 0.2281, 0.2374, 0.6541], ["N", 0.6031, 0.0521, 0.4641], ["O", 0.4327, 0.1379, 0.1262], ["O", 0.6067, 0.8127, 0.3814], ["O", 0.1848, 0.4397, 0.1189], ["O", 0.9654, 0.8529, 0.2016], ["O", 0.9141, 0.0511, 0.1787], ["Ge", 0.1179, 0.1116, 0.9814], ["O", 0.794, 0.9628, 0.3607], ["O", 0.0724, 0.1919, 0.2817], ["O", 0.4247, 0.7084, 0.2892], ["Ge", 0.4071, 0.3424, 0.3684], ["N", 0.6484, 0.2847, 0.7147], ["Ge", 0.643, 0.5897, 0.8145], ["Ge", 0.2733, 0.3661, 0.6112], ["O", 0.6158, 0.4649, 0.5177], ["O", 0.4499, 0.8514, 0.667], ["O", 0.7949, 0.444, 0.3385], ["Ge", 0.8298, 0.7444, 0.9291], ["O", 0.2691, 0.6195, 0.1703], ["N", 0.3137, 0.5341, 0.9394], ["N", 0.2102, 0.9874, 0.6887], ["O", 0.4865, 0.3668, 0.0218], ["Ge", 0.6888, 0.4018, 0.6248]]}, "structure_after_r2scan": {"lattice_angstrom": [[12.346, 0.189, 0.068], [0.189, 12.087, 0.018], [0.068, 0.018, 12.106]], "sites_fractional": [["O", 0.1665, 0.4553, 0.5803], ["Ge", 0.9116, 0.715, 0.1821], ["O", 0.9998, 0.5975, 0.5039], ["O", 0.7795, 0.8137, 0.8049], ["O", 0.647, 0.3566, 0.1857], ["N", 0.6121, 0.5934, 0.3055], ["Ge", 0.2171, 0.5656, 0.0479], ["Ge", 0.6595, 0.732, 0.2753], ["Ge", 0.6919, 0.5212, 0.4085], ["O", 0.353, 0.6603, 0.7255], ["O", 0.1594, 0.4798, 0.35], ["Ge", 0.4562, 0.5022, 0.9823], ["Ge", 0.7333, 0.1615, 0.697], ["O", 0.0668, 0.9812, 0.0184], ["Ge", 0.4702, 0.7701, 0.411], ["Ge", 0.2543, 0.488, 0.242], ["Ge", 0.6287, 0.3364, 0.0433], ["Ge", 0.3226, 0.057, 0.1001], ["Ge", 0.6183, 0.1595, 0.3519], ["O", 0.1246, 0.8283, 0.8419], ["N", 0.3942, 0.4695, 0.2904], ["O", 0.8014, 0.7327, 0.2854], ["Ge", 0.0539, 0.1362, 0.4148], ["O", 0.6189, 0.0861, 0.2268], ["Ge", 0.4702, 0.7049, 0.6614], ["O", 0.0662, 0.2178, 0.0611], ["O", 0.5214, 0.5323, 0.8561], ["Ge", 0.1371, 0.5443, 0.4741], ["Ge", 0.7352, 0.9903, 0.4909], ["O", 0.7265, 0.4797, 0.7393], ["N", 0.9789, 0.2243, 0.5015], ["O", 0.0183, 0.9946, 0.3895], ["Ge", 0.9333, 0.1214, 0.8319], ["O", 0.97, 0.6175, 0.2758], ["Ge", 0.8413, 0.2405, 0.4767], ["Ge", 0.2445, 0.1052, 0.5957], ["O", 0.4656, 0.6747, 0.5194], ["O", 0.0727, 0.1458, 0.8448], ["N", 0.5094, 0.5905, 0.0908], ["O", 0.7792, 0.6165, 0.4714], ["Ge", 0.9228, 0.9546, 0.2967], ["Ge", 0.3605, 0.9533, 0.7136], ["N", 0.3894, 0.0623, 0.6104], ["O", 0.0392, 0.8162, 0.6393], ["O", 0.4019, 0.8926, 0.4448], ["N", 0.8402, 0.227, 0.7768], ["N", 0.7138, 0.4086, 0.9504], ["O", 0.1808, 0.6849, 0.4852], ["O", 0.639, 0.1932, 0.0164], ["Ge", 0.4786, 0.5817, 0.2403], ["O", 0.1129, 0.6559, 0.0061], ["O", 0.4154, 0.1051, 0.3757], ["O", 0.878, 0.0946, 0.9639], ["O", 0.3748, 0.3545, 0.5124], ["O", 0.2551, 0.1088, 0.9843], ["O", 0.8031, 0.3572, 0.5573], ["N", 0.9462, 0.9914, 0.749], ["O", 0.9483, 0.7861, 0.4313], ["Ge", 0.289, 0.553, 0.7945], ["Ge", 0.4611, 0.9116, 0.9632], ["O", 0.5741, 0.9811, 0.0111], ["O", 0.1509, 0.5947, 0.7846], ["Ge", 0.7732, 0.3279, 0.2501], ["N", 0.7025, 0.661, 0.9328], ["O", 0.3006, 0.2776, 0.3049], ["Ge", 0.0828, 0.9191, 0.7342], ["O", 0.5006, 0.7749, 0.9432], ["O", 0.3253, 0.4266, 0.732], ["N", 0.1952, 0.1122, 0.4546], ["O", 0.5404, 0.284, 0.3725], ["O", 0.3649, 0.9208, 0.071], ["O", 0.8502, 0.8711, 0.0072], ["O", 0.6374, 0.7787, 0.1407], ["O", 0.9432, 0.6847, 0.8508], ["O", 0.711, 0.0311, 0.7523], ["Ge", 0.5921, 0.6988, 0.0299], ["Ge", 0.2815, 0.1365, 0.3358], ["Ge", 0.9259, 0.9822, 0.0441], ["Ge", 0.0527, 0.7452, 0.5202], ["N", 0.7542, 0.2186, 0.3573], ["O", 0.3998, 0.9758, 0.8492], ["Ge", 0.9795, 0.2153, 0.1743], ["Ge", 0.0811, 0.6927, 0.8685], ["O", 0.8745, 0.665, 0.0591], ["Ge", 0.8946, 0.6527, 0.3978], ["O", 0.7821, 0.1213, 0.5598], ["Ge", 0.7408, 0.3356, 0.8307], ["O", 0.7796, 0.8922, 0.586], ["N", 0.8785, 0.3131, 0.154], ["O", 0.2473, 0.0568, 0.2223], ["Ge", 0.4596, 0.0182, 0.4839], ["Ge", 0.8131, 0.9245, 0.7262], ["O", 0.6003, 0.6633, 0.7012], ["Ge", 0.5665, 0.0998, 0.0937], ["O", 0.224, 0.237, 0.6561], ["N", 0.6022, 0.0522, 0.4639], ["O", 0.4315, 0.1435, 0.116], ["O", 0.6041, 0.8161, 0.3802], ["O", 0.1933, 0.4373, 0.1206], ["O", 0.9637, 0.8485, 0.2022], ["O", 0.9135, 0.0515, 0.1791], ["Ge", 0.1163, 0.1123, 0.9787], ["O", 0.7947, 0.9642, 0.361], ["O", 0.0725, 0.1903, 0.28], ["O", 0.4236, 0.7119, 0.2896], ["Ge", 0.4099, 0.3414, 0.371], ["N", 0.6428, 0.2843, 0.7145], ["Ge", 0.6464, 0.5864, 0.8173], ["Ge", 0.2744, 0.3636, 0.6149], ["O", 0.6108, 0.4692, 0.5182], ["O", 0.454, 0.8489, 0.6707], ["O", 0.7917, 0.4429, 0.3395], ["Ge", 0.8319, 0.7429, 0.9298], ["O", 0.2696, 0.6189, 0.1729], ["N", 0.3178, 0.5385, 0.9411], ["N", 0.2088, 0.9848, 0.6881], ["O", 0.4871, 0.3676, 0.0246], ["Ge", 0.6818, 0.397, 0.6209]]}, "run_times": ["r²SCAN and HSE06 on the channel's crystal in our DFT code (4 atoms): 11 s on 16 vCPUs (Intel Xeon).", "melt, quench and vibrations of the glass with PET-MAD, 6 runs (118 atoms): 2,355 to 3,164 s each on 4 vCPUs (AMD EPYC, Intel Xeon).", "r²SCAN relaxation of the glass in our DFT code, 6 runs (118 atoms): 177 to 550 s each on 16 vCPUs (AMD EPYC, Intel Xeon).", "levels of the glass in our DFT code, once with HSE06 and twice with dielectric-dependent PBE0, 6 runs (118 atoms): 454 to 1,623 s each on 16 vCPUs (AMD EPYC, Intel Xeon).", "melt and quench of the insulator on the channel with PET-MAD, 10 runs (300 atoms): 573 to 1,973 s each on 16 vCPUs (AMD EPYC, Intel Xeon).", "r²SCAN relaxation of the stack in our DFT code, 10 runs (390 atoms): 451 to 2,076 s each on 16 vCPUs (AMD EPYC, Intel Xeon)."]}